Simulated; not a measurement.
{"formula": "AlCrF6", "space_group": "R-3", "property": "band gap", "method": {"name": "HSE06, without phonons or spin–orbit coupling", "program": "dft", "known_error": "In our tests on 44 magnetic insulators of 3d metals, HSE06 missed the measured gap, mostly an edge of absorption, by 0.7 eV on average, and was usually too wide."}, "notes": ["Excitations within a partly filled d shell can absorb light far below this gap.", "Coordinates of k are in the reciprocal axes of the conventional cell.", "The remaining notes are on the crystal's structure and ground state.", "r²SCAN+U can choose the wrong magnetic order, or give one to a crystal that really has none."], "caution": "The crystal's structure or ground state is in some doubt; see the notes after the results.", "values": {"band_gap_eV": 5.62, "gap_type": "direct", "valence_top_at": "zone-boundary point k = (0, 0.5, 1)", "conduction_bottom_at": "zone-boundary point k = (0, 0.5, 1)", "least_direct_gap_eV": 5.62, "sizes_of_the_largest_moments_within_atomic_spheres_μB": {"Cr": 2.44}}, "structure": {"cell": {"a": 4.907, "c": 12.886}, "sites": [["Al", "3a", 0, 0, 0], ["Cr", "3b", 0, 0, 0.5], ["F", "18f", 0.0106, 0.3953, 0.7475]], "relaxed_in": "r²SCAN+U (U = 1 eV on Cr)", "starting_structure": "a calculated one from the Alexandria database"}, "ground_state": {"method": "r²SCAN+U", "program": "dft", "energy_above_hull_meV_per_atom": 6, "band_gap_eV": 3.86, "magnetic_order": "ferromagnetic", "kind_of_order_is_decided_in_this_method": false}, "notes_on_the_results": {"notes": ["Both edges belong to the majority spin.", "The remaining notes are on the crystal's structure and ground state.", "The magnetic order is undecided, since the lowest states are too close to rank with confidence.", "The gap depends on the order: in r²SCAN+U and on the same k-points, another state, with opposed spins and no net moment, has a gap that is 0.16 eV wider."]}, "run_times": {"this_property": ["HSE06 single point (8 atoms, 4×4×4 k-mesh, spin-polarised): 13 s on 16 vCPUs (AMD EPYC)."]}}